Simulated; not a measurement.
{"fragment": "Hhfac", "formula": "C5H2O2F6", "abbreviations": {"Hhfac": "hexafluoroacetylacetone (enol), C5H2O2F6"}, "face": "θ-CuAl₂(001)", "about": "Part of a network of reactions for the thermal atomic layer deposition of CuAl2 on itself. The slab was cut from the crystal at rev-vdW-DF2's lattice (a = 6.044, c = 4.870 Å), and is 7.1 Å thick, with its lowest 55% of atoms held and Al outermost. In rev-vdW-DF2 it had the lowest surface energy of 29 endings of 9 low-index faces that aren't polar, each in its smallest cell, at chemical potentials midway between those of the film's equilibria with its two neighbouring solids. In rev-vdW-DF2's tests of this slab with Cl, CO and an adatom, a finer k-mesh than the energies' moved an energy of adsorption by up to 0.07 eV (5.8%), a wider cell (where the site was the same) by 0.02 eV (1.8%), and more held layers by 0.10 eV (8.0%), where the percentages are of those energies' mean size. The film is taken to be this form of the crystal, though it may grow in another, or be amorphous.", "method": "Plane-wave PAW DFT. rev-vdW-DF2 made the structures and vibrations, from starts that learned potentials proposed, and r²SCAN+rVV10, optB88-vdW and RPBE are single points on those structures. optB88-vdW is close kin to rev-vdW-DF2, so their agreement shows little, and RPBE has no dispersion, so it binds large fragments too weakly. A star marks what is adsorbed. Each fragment is alone in its cell on a clean face, where a film that grows is crowded and rough. Energies are electronic, with no zero-point energy unless they say so. The slab is Al80Cu30, with its lowest 60 atoms held, in a cell of 1.83 nm² by 25 Å, with a dipole correction. Its k-mesh is 2×2 shifted for structures and 3×3 for energies, which are extrapolated from a Gaussian smearing of 0.2 eV. Each energy had a search for lower electronic states. rev-vdW-DF2's also tested for a magnet, and the other methods have spin only where it found one. Free molecules and solids were relaxed in rev-vdW-DF2 too, in cells and meshes of their own, and each method has one cutoff for them and the slab. Atoms count as bonded within 1.22 times the sum of their covalent radii plus 0.1 Å, and hollows of different stacking aren't told apart. Wavenumbers are with the slab held still, so by the reduced mass the stretch of a bond to one of its atoms is too low, by up to about half where that atom is much the lighter.", "search": "The learned potential PET-MAD relaxed 112 starts, which were made by docking it at random sites. It then tried 96 changes to the lowest. Another learned potential relaxed 144 more starts. DFT relaxed 4 of the proposed structures.", "known_errors": ["Against 9 binding energies of H, O and small molecules on Ru, Rh and Ir, derived from measurements, the mean absolute error was 0.33 eV (29% of the mean size) in rev-vdW-DF2, 0.49 (43%) in r²SCAN+rVV10, 0.33 (29%) in optB88-vdW and 0.29 (25%) in RPBE. In rev-vdW-DF2, all of them were too strong. RPBE's error is mostly that of NH₃ and two alkanes, which it binds too weakly or not at all. In rev-vdW-DF2, 7 differences between them of over 0.2 eV (0.61 on average) were 25% off, and 100% had the right sign. So rev-vdW-DF2 missed our pass mark (0.2 eV and 25%, with differences under 50% off and 85% right in sign). Trends between faces are barely tested. No measured case had a halogen, a precursor or a large ligand, or was on Mo or a compound.", "A random 75 early fragments were searched again, about three times as hard and from another seed. In rev-vdW-DF2 that found a state over 0.1 eV lower (3% of a mean formation energy) in 6 of them, by at most 0.8 eV. The larger ones among them had had about 50 to 65 starts on PET-MAD, where later ones have 112."], "first_starts_that_became_something_else_on_PET-MAD": {"CF2C(O)CHC(CF3)OH* + F*": 13, "CF3C(O)CHC(CF2)OH* + F*": 11, "CF2C(O)CHC(CF2)OH* + 2 F*": 5, "CFC(O)CHC(CF3)OH* + 2 F*": 2, "others": 2}, "adsorption_energy_eV": {"reaction": "Hhfac(g) → Hhfac*", "rev-vdW-DF2": -3.0, "r²SCAN+rVV10": -3.26, "optB88-vdW": -3.28, "RPBE": -1.39, "range": "1.89 eV, 69% of their mean size (0.28 eV without RPBE)", "signs": "agree"}, "formation_energy_eV": {"reaction": "2 H2O(g) + 5 CH4(g) + 6 HF(g) → Hhfac* + 14 H2(g)", "rev-vdW-DF2": 6.75, "r²SCAN+rVV10": 7.3, "optB88-vdW": 6.26, "RPBE": 9.94, "range": "3.68 eV, 49% of their mean size (1.04 eV without RPBE)", "signs": "agree"}, "desorption": {"about": "Whole, by detailed balance with an ideal gas, assuming that every collision sticks with no barrier, on 15 sites a nm². It may react sooner. The adsorbate's atoms vibrate harmonically on a rigid slab, with imaginary modes and those under 50 cm⁻¹ raised to that, which understates the entropy of what is loosely bound.", "°C": [200, 300, 400], "rev-vdW-DF2_zero_point_change_on_adsorbing_eV": -0.06, "free_energy_of_adsorption_at_10_Pa_eV": {"rev-vdW-DF2": [-1.51, -1.2, -0.89], "r²SCAN+rVV10": [-1.78, -1.47, -1.16], "optB88-vdW": [-1.79, -1.48, -1.17], "RPBE": [0.09, 0.4, 0.71]}, "log10_rate_constant_per_s": {"rev-vdW-DF2": [-12.4, -6.8, -3.0], "r²SCAN+rVV10": [-15.2, -9.2, -5.0], "optB88-vdW": [-15.4, -9.3, -5.1], "RPBE": [4.7, 7.2, 9.0], "range": [20.1, 16.5, 14.1], "range_without_RPBE": [3.0, 2.5, 2.1]}}, "in_rev-vdW-DF2": {"bonded": "O to 2 Al; C to 2 Al; C to 1 Al (×2); O to 1 Al", "bonds_to_the_slab_Å": {"O1–Al(s)": [1.83, 1.96], "C2–Al(s)": [2.1, 2.43], "C3–Al(s)": [2.05], "C5–Al(s)": [2.12], "O6–Al(s)": [1.98]}, "own_bonds_Å": {"O1–C2": 1.52, "C2–C3": 1.54, "C3–C5": 1.53, "C5–O6": 1.5, "C5–C8": 1.51, "C8–F9": 1.36, "C8–F10": 1.36, "C8–F11": 1.37, "C2–C12": 1.51, "C12–F13": 1.36, "C12–F14": 1.35, "C12–F15": 1.38}, "bader_charge_e": -3.23, "bader_charges_e": {"O1": -1.4, "C2": -0.16, "C3": -0.53, "C5": -0.11, "O6": -1.21, "C8": 1.69, "F9": -0.64, "F10": -0.64, "F11": -0.62, "C12": 1.67, "F13": -0.65, "F14": -0.62, "F15": -0.63}, "work_function_eV": {"clean": 4.06, "with_it": 4.51}, "largest_move_of_a_slab_atom_Å": 0.52, "wavenumbers_cm-1": "55 60 60 66 68 78 142 171 182 223 247 260 303 336 356 401 415 454 476 495 502 515 543 573 596 659 673 695 766 778 834 875 929 1001 1022 1055 1068 1077 1093 1193 1199 1232 1302 2944 3447", "poses_and_their_eV_above_it_on_the_structures_mesh": [["O to 2 Al; C to 2 Al; C to 1 Al (×2); O to 1 Al", 0.0], ["O to 2 Al; C to 2 Al; C to 1 Al (×2); O to 1 Al", 0.24], ["O to 1 Al (×2); C to 1 Al (×3)", 0.42], ["O to 2 Al; C to 1 Al (×3); O to 1 Al", 0.46]], "structure_Å": "O1 0.00 0.00 1.18; C2 0.89 1.06 1.82; C3 2.17 0.25 2.07; H4 2.02 -0.41 2.94; C5 3.57 0.87 2.10; O6 3.54 2.36 2.03; H7 2.81 2.71 2.60; C8 4.31 0.55 3.38; F9 4.40 -0.79 3.57; F10 5.57 1.05 3.37; F11 3.71 1.07 4.50; C12 0.20 1.51 3.08; F13 -1.02 2.08 2.85; F14 0.00 0.55 4.01; F15 0.98 2.48 3.67; Al(s) -1.33 0.32 -0.03; Al(s) 1.61 -0.73 0.35; Al(s) 0.93 2.46 0.25; Al(s) 4.48 0.08 0.35; Al(s) 3.95 2.98 0.20"}, "run_times": ["a search for a fragment's poses with the learned potential PET-MAD (125 atoms): 1,054 s on 16 vCPUs (AMD EPYC).", "relaxations with a learned potential, and not DFT (125 atoms): 47 s on one shared H100.", "rev-vdW-DF2 relaxation of a slab, 5 runs (110 to 125 atoms): 31 to 137 s each on 16 vCPUs (AMD EPYC).", "rev-vdW-DF2 single point on a slab, with a search for lower electronic states, 3 runs (110 to 125 atoms): 31 to 333 s each on 16 vCPUs (AMD EPYC).", "r²SCAN+rVV10 single point on a slab, with a search for lower electronic states, 2 runs (110 to 125 atoms): 165 to 239 s each on 16 vCPUs (AMD EPYC).", "optB88-vdW single point on a slab, with a search for lower electronic states, 2 runs (110 to 125 atoms): 66 to 102 s each on 16 vCPUs (AMD EPYC).", "RPBE single point on a slab, with a search for lower electronic states, 2 runs (110 to 125 atoms): 41 to 77 s each on 16 vCPUs (AMD EPYC).", "rev-vdW-DF2 force constants of an adsorbate by finite differences in the DFT code, 3 runs (125 atoms): 798 to 817 s each on 16 vCPUs (AMD EPYC)."]}